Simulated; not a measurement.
{"formula": "NaDyO2", "space_group": "I4_1/amd", "property": "effective masses", "method": {"name": "r²SCAN without spin–orbit coupling or phonons, as the bare bands' conductivity masses, averaged over each edge's carriers at 300 K", "program": "Our DFT code and BoltzTraP2 26.3.1", "known_error": "We have no test with 4f electrons in the core, and in our tests against HSE06 with spin–orbit coupling, r²SCAN's mean masses were 8% off for the electrons of 12 semiconductors and 13% off for the holes of nine, which were mostly too light."}, "notes": ["A carrier's mass is the harmonic mean over directions.", "The distance to the next band is the least at one k-point, among the states within 0.1 eV of the edge.", "Real 4f levels, which are left out, can lie within the gap, and then take the place of a band edge.", "Values are capped at 50 mₑ. A heavier mass is only rough, and the interpolation's noise can make it far too light.", "Coordinates of k are in the reciprocal axes of the conventional cell.", "The remaining notes are on the crystal's structure and ground state.", "Dy is calculated as trivalent, with its 4f electrons held in the core, so their moment and levels are left out. Its PAW file is pslibrary's, regenerated with an added f projector that was set by agreement with VASP.", "The gap in r²SCAN is usually too narrow, but the 4f levels that are left out, above all Pr's and Tb's, can really lie inside a wide gap, and make the real one narrower still."], "caution": "Some of these results are doubtful; see the notes after them.", "values": {"electron_mass_mₑ": 0.42, "electron_masses_by_direction_mₑ": {"in the ab plane": 0.45, "along c": 0.36}, "electron_density_of_states_mass_mₑ": 0.42, "effective_density_of_conduction_states_at_300_K_per_cm3": 6.9e+18, "conduction_bottom_at": "Γ", "distance_to_the_next_conduction_band_eV": 0.04, "hole_mass_mₑ": 0.98, "hole_masses_by_direction_mₑ": {"in the ab plane": 0.66, "along c": "over 50"}, "hole_density_of_states_mass_mₑ": 8.4, "effective_density_of_valence_states_at_300_K_per_cm3": 6.2e+20, "valence_top_at": "zone-boundary point k = (0, 0, 1)", "distance_to_the_next_valence_band_eV": 0.0}, "structure": {"origin_choice": 2, "cell": {"a": 4.588, "c": 10.255}, "sites": [["Na", "4a", 0, 0.75, 0.125], ["Dy", "4b", 0, 0.25, 0.375], ["O", "8e", 0, 0.25, 0.1527]], "relaxed_in": "r²SCAN", "starting_structure": "a calculated one from the Materials Project"}, "ground_state": {"method": "r²SCAN", "program": "our DFT code", "energy_above_hull_meV_per_atom": 0, "magnetic_order_without_4f_moments": "none"}, "notes_on_the_results": {"notes": ["The valence band comes within 0.02 eV of its top at Γ too.", "Holes, whose edge lies at the zone-boundary point k = (0, 0, 1): 0.66 mₑ in the ab plane and over 69 along c, with a harmonic mean of 0.98. Their band comes within 0.02 eV of that edge at Γ, where the gap counts as direct. Their density-of-states mass, with all bands and valleys, is 8.44 mₑ. Two bands meet at the edge, to within 5 meV.", "A check of the slopes at some points suggests that the interpolation makes the holes about 9% too light."]}, "run_times": {"this_property": ["Our DFT code, r²SCAN single point with band energies, 5 runs (8 atoms, 75 k-points): from 7 s (bands at 1 k-point) to 20 s (bands at 276 k-points) on 4 vCPUs (Intel Xeon), summing to 69 s.", "Our DFT code, r²SCAN single point with band energies, 2 runs (8 atoms, 75 k-points, bands at 320 k-points): 4 to 12 s each on 16 vCPUs (Intel Xeon).", "BoltzTraP2, band interpolation and Boltzmann transport (8 atoms, 7 bands, 810 irreducible k-points): 39 s on 4 vCPUs (Intel Xeon).", "Together these used 11 vCPU-minutes."]}}